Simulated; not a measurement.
{"formula": "GaAs", "space_group": "F-43m", "property": "a dopant's or impurity's charge states, levels and formation energy", "of": {"defect": "B on Ga's site"}, "series": ["Guests on Ga's site in GaAs (F-43m)", "B on Ga's site in different crystals"], "results": {"r²SCAN": {"method": {"name": "r²SCAN supercell at one k-point, searched from several starting structures in PBEsol, corrected for its size, and set against HSE06's band edges, with the energies of the states that are stable or nearly so from a larger supercell of 128 atoms at four k-points", "program": "VASP 6.6.1 for the supercells and the alignment of the band edges, and our DFT code for the host's permittivities, gap in HSE06 and competing phases, with our own scripts for the search, the relaxations and the size correction", "known_error": "As it's run here, against 16 measured levels of s and p elements on a site (12 in Si or Ge), this method was 0.09 eV off on average, or 7% of the gap (34% at worst), where guessing mid-gap is 31% off. That passed our mark. It gave no value for 2 more. The tests of the method as it's run here weren't blind: the calculation, and our rules for which values count, were refined after results on those cases had been seen, though nothing was fitted to them. Formation energies were checked only for 8 interstitial 3d metals in Si, and were 0.43 eV (16%) from measured ones on average, and mostly too low.", "formation_energies": "They are VASP's, all raised by 0.01 eV, which is our DFT code's difference from it on single points at a charge of 0, each with its own elements. That is because VASP's PAW files here are lighter."}, "values": {"host_band_gap_in_HSE06_eV": 1.36, "stable_charges": [0], "transition_levels": [], "formation_energy_with_fermi_level_at_valence_band_top_eV": {"0": 1.07}, "formation_energy_with_fermi_level_in_mid_gap_eV": 1.07, "growth_for_these_energies": {"favours_the_defect": "most", "chemical_potentials_from_elements_at_0_K_eV": {"B": -0.24, "Ga": -0.9}, "in_equilibrium_with": ["elemental As", "solid B₆As from the Materials Project"]}}, "bader_charges": {"method": "Bader's partition of r²SCAN's density in our DFT code, on VASP's structures and spins, in units of e. They are usually much smaller than formal charges.", "by_the_cell's_charge": {"0": {"guest": 0.24, "atom_that_it_replaces": 0.77, "nearest_neighbours": [{"element": "As", "count": 4, "mean_charge": -0.6, "in_the_perfect_crystal": -0.77}]}}}, "second_code": {"method": "Our DFT code repeated the stable states in r²SCAN as single points on VASP's structures and spins, with its own PAW files and its own energies of the elements. It then searched each for a lower electronic state, with the spin free and the atoms held. The structures, the band edges, any change in a larger supercell and any hydrogen-like estimate are taken from the first calculation, so those aren't checked.", "formation_energy_from_the_elements_in_mid_gap": {"VASP_eV": 1.72, "dft_eV": 1.73, "difference_as_percent": 0.5}, "search_by_charge": {"0": "It found no state more than 0.05 eV lower."}}}, "HSE06": {"method": {"name": "HSE06 supercell at one k-point, with the atoms relaxed from where r²SCAN left them after a search in PBEsol, and corrected for its size, with r²SCAN's changes of energy in a larger supercell of 128 atoms at four k-points", "program": "Our DFT code, after the semilocal runs in VASP 6.6.1, with our own scripts for the search, the relaxations and the size correction", "known_error": "As it's run here, against 18 measured levels of s and p elements on a site (13 in Si or Ge), this method was 0.08 eV off on average, or 9% of the gap (36% at worst), and mostly too high, where guessing mid-gap is 32% off. That passed our mark. The tests of the method as it's run here weren't blind: the calculation, and our rules for which values count, were refined after results on those cases had been seen, though nothing was fitted to them."}, "values": {"host_band_gap_eV": 1.36, "stable_charges": [0], "transition_levels": []}}, "DD-RSH-CAM": {"method": {"name": "DD-RSH-CAM supercell at one k-point, with the atoms relaxed from where r²SCAN left them after a search in PBEsol, and corrected for its size, with r²SCAN's changes of energy in a larger supercell of 128 atoms at four k-points", "program": "Our DFT code, after the semilocal runs in VASP 6.6.1, with our own scripts for the search, the relaxations and the size correction", "known_error": "As it's run here, against 16 measured levels of s and p elements on a site (13 in Si or Ge), this method was 0.10 eV off on average, or 10% of the gap (42% at worst), and mostly too high, where guessing mid-gap is 31% off. That passed our mark. It gave no value for 2 more. The tests of the method as it's run here weren't blind: the calculation, and our rules for which values count, were refined after results on those cases had been seen, though nothing was fitted to them."}, "values": {"host_band_gap_eV": 1.57, "stable_charges": [0], "transition_levels": []}}}, "formation_energy_from_the_elements_in_mid_gap": {"about": "The guest comes from its element at 0 K, and any atom that it replaces returns to its own, so no compound limits their chemical potentials. The Fermi level is in the middle of HSE06's gap, and each method has its own lowest charge there. The elements have r²SCAN's structures and magnetic orders in each method, but for weak moments and moves worth under 0.05 eV, and any change that r²SCAN found in a larger supercell is added in each. Unless it's noted otherwise, the r²SCAN and rev-vdW-DF2 values are VASP's, shifted by our DFT code's difference from it on single points in r²SCAN. The HSE06 value comes from the same code and supercells as its levels, with no dispersion forces. The rev-vdW-DF2 value comes from single points in VASP on r²SCAN's structures and spins, at each charge within 0.5 eV of the lowest in r²SCAN. HSE06's and rev-vdW-DF2's formation energies haven't been checked against measurements.", "r²SCAN": {"program": "VASP, shifted towards our DFT code", "charge": 0, "energy_eV": 1.73}, "HSE06": {"program": "our DFT code", "charge": 0, "energy_eV": 1.71, "by_charge_with_fermi_level_at_valence_band_top_eV": {"0": 1.71}}, "rev-vdW-DF2": {"program": "VASP, shifted towards our DFT code", "charge": 0, "energy_eV": 1.34}, "agreement": {"on_the_sign": "they agree", "spread_eV": 0.39, "spread_as_percent_of_the_mean_size": 24}}, "explaining_quantities": {"about": "These are for the first supercell, and the charges that came out stable, except those whose energy is only an estimate. Each functional relaxes from the last one's structure, and stops once it's predicted to gain under 8 meV more (16 in r²SCAN, after its first step), so distances may be a few hundredths of an Å off its own minimum, or still the last one's. One k-point can split bonds that should be equal, by as much as 6% for a soft centre in a narrow gap, and so a splitting of that size doesn't show a real distortion. A guest's move off its site may be false too. Orbitals are Kohn–Sham ones at the supercell's one k-point, which misses the band edges, and count from that functional's own valence-band top with no correction for the cell's charge, so they aren't transition levels. The nearest atoms needn't all be bonded.", "host_band_edges_on_r²SCAN's_structure_with_the_mean_potentials_aligned": {"r²SCAN": {"valence_band_top_eV": 0.0, "conduction_band_bottom_eV": 0.93}, "HSE06": {"valence_band_top_eV": -0.17, "conduction_band_bottom_eV": 1.19}}, "host_static_permittivity_in_r²SCAN_principal_values": [13.6, 13.6, 13.6], "r²SCAN": {"moments_and_shares": "within VASP's atomic spheres", "nearest_atoms_of_the_replaced_atom_Å": {"As": [2.45, 2.45, 2.45, 2.45]}, "by_charge": {"0": {"no_atom_moved_in_this_functional": true, "nearest_atoms_Å": {"As": [2.17, 2.17, 2.18, 2.19]}, "guest_off_its_site_Å": 0.05, "largest_move_of_a_host_atom_Å": 0.3, "the_cell's_moment_μB": 0, "highest_filled_orbital": {"eV": -0.13, "percent_on_the_guest": 0}, "lowest_empty_orbital": {"eV": 1.62, "percent_on_the_guest": 11}}}}, "HSE06": {"moments_and_shares": "Hirshfeld's and Voronoi's, in our DFT code", "nearest_atoms_of_the_replaced_atom_Å": {"As": [2.45, 2.45, 2.45, 2.45]}, "by_charge": {"0": {"no_atom_moved_in_this_functional": true, "nearest_atoms_Å": {"As": [2.17, 2.17, 2.18, 2.19]}, "guest_off_its_site_Å": 0.05, "largest_move_of_a_host_atom_Å": 0.3, "the_cell's_moment_μB": 0, "highest_filled_orbital": {"eV": -0.2, "percent_on_the_guest": 1}, "lowest_empty_orbital": {"eV": 2.08, "percent_on_the_guest": 10}}}}, "DD-RSH-CAM": {"moments_and_shares": "Hirshfeld's and Voronoi's, in our DFT code", "nearest_atoms_of_the_replaced_atom_Å": {"As": [2.45, 2.45, 2.45, 2.45]}, "by_charge": {"0": {"no_atom_moved_in_this_functional": true, "nearest_atoms_Å": {"As": [2.17, 2.17, 2.18, 2.19]}, "guest_off_its_site_Å": 0.05, "largest_move_of_a_host_atom_Å": 0.3, "the_cell's_moment_μB": 0, "highest_filled_orbital": {"eV": -0.18, "percent_on_the_guest": 1}, "lowest_empty_orbital": {"eV": 2.13, "percent_on_the_guest": 11}}}}}, "structure": {"host": {"relaxed_in": "r²SCAN", "relaxed_by": "our DFT code", "cell": {"a": 5.668}, "sites": [["Ga", "4a", 0, 0, 0], ["As", "4c", 0.25, 0.25, 0.25]], "starting_structure": "a measured one from the Crystallography Open Database"}, "defect_in_r²SCAN": {"supercell_vectors_Å": [[-8.502, 0.0, 8.502], [0.0, 8.502, 8.502], [-8.502, 8.502, 0.0]], "the_16_nearest_atoms_from_the_guest_by_charge_Å": {"0": [["As", -1.28, -1.22, 1.26], ["As", 1.27, -1.22, -1.27], ["As", 1.24, 1.3, 1.24], ["As", -1.25, 1.3, -1.24], ["Ga", 2.79, -2.75, -0.01], ["Ga", -0.01, -2.75, 2.79], ["Ga", 0.0, -2.75, -2.8], ["Ga", -2.8, -2.75, -0.01], ["Ga", 2.78, 0.06, 2.78], ["Ga", -2.79, 0.06, -2.79], ["Ga", -2.8, 0.06, 2.79], ["Ga", 2.79, 0.06, -2.8], ["Ga", 2.78, 2.83, -0.02], ["Ga", -0.01, 2.83, 2.78], ["Ga", -2.79, 2.83, 0.0], ["Ga", 0.0, 2.83, -2.79]]}}}, "notes": {"on all the methods": ["Charges from +2 to −2 were calculated, in a supercell of 54 atoms whose images lie 12.0 Å apart. There, at one mean-value k-point, away from Γ, VASP relaxed 22 defect structures with PBEsol, and then, with r²SCAN, the best at each charge that the defect held. A relaxation stops, often at its first step in the second functional, once it is predicted to gain under 4 meV more in the first or 8 meV in the second (16 after its first step), and that gain is counted. One that runs out of steps may have up to 50 meV left. The size correction (after Kumagai and Oba) uses a static permittivity of 13.6. Of the structures in PBEsol, 4 began from random distortions, at a charge of 0. Where PBEsol left other forms near the best there, the lowest few were relaxed in r²SCAN too. Last, two in PBEsol began from the best structure of a nearby charge. That stage found no clearly lower state that is counted.", "At a charge of 0, it has 4 As at 2.18 Å, where Ga had 4 As at 2.45 Å.", "An electron that might trap itself beside it wasn't sought.", "Only the nearest neighbours are listed, so longer bonds may be left out.", "Every value leaves out spin–orbit coupling, which in r²SCAN narrows the host's gap by 0.11 eV (11%).", "The host was relaxed with its symmetry kept. On a coarser k-mesh that both codes took, VASP's gap with the supercell's PAW files differs from our DFT code's in HSE06 by −0.016 eV (−1.2%), and in DD-RSH-CAM by −0.075 eV (−4.7%). The conduction-band bottom is set by our DFT code's gap, so depths below it from VASP's cells would change by as much against VASP's own.", "DD-RSH-CAM's share of exact exchange comes from the electronic permittivity in r²SCAN, and wasn't made self-consistent. Fitted to the screening in the random-phase approximation on r²SCAN's bands, its inverse range is 1.20 Å⁻¹.", "The search can still miss a lower structure. In 91 settled defects of a random sample, twelve further random starting structures at each charge that they held lowered the least energy at some Fermi level by over 0.1 eV in 11, in r²SCAN's first supercell. The median of those falls was 0.4 eV (17% of the gap), and the largest 1.9 eV. Counting unstable charges too, 27 of 424 states fell by over 0.1 eV. This record's values include no such further random structures.", "To scale any error here, 0.1 eV is 7.4% of this crystal's gap in HSE06. The tests and other runs of ours that the methods' notes cite mostly used earlier builds of the programs."], "on r²SCAN": ["Aligned by the mean electrostatic potential, HSE06's valence-band top lies 0.17 eV below r²SCAN's, and its conduction-band bottom 0.25 eV above r²SCAN's, whose gap is 0.93 eV with the supercell's settings. Unless it is said below, a deep level stays put while those edges move, so its depth changes by that edge's shift.", "With r²SCAN, VASP also relaxed the states that are stable or nearly so in a larger supercell, of 128 atoms whose images lie 16.0 Å apart, and corrected them likewise. That changed their energies by −0.11 eV at 0. In that cell they and the perfect crystal were last relaxed with four k-points in place of one, which by itself changed their energies by up to 0.01 eV. The results include those changes, while the structures are the first cell's. Any other charge takes the change of the nearest one that was repeated. Counting from the valence-band top, the first cell alone gave no level in the gap. A still larger cell might move the formation energy by up to as much again, either way.", "The defect is neutral at every Fermi level, with no level in the gap.", "With the Fermi level at the valence-band top, the formation energy is 5.35 eV at a charge of −2. By these runs that charge is never stable, and in a larger cell the defect may not keep it.", "At a charge of −1, where it isn't stable, the last carriers may be the band's own, which only so small a cell holds near the defect.", "The chemical potentials rest on energies at 0 K in r²SCAN, by our DFT code, of the elements, the host and any competing phases, each relaxed within its symmetry and searched for lower magnetic states in small cells. Those phases were picked from lists of known and predicted crystals by earlier calculations and learned potentials' estimates, so one may have been missed. Unmeasured cells that seem to be only the host with a little of the guest weren't counted."], "on HSE06": ["Our DFT code then relaxed the perfect cell and three of the defect's structures in HSE06, on the same lattice. The perfect cell's atoms hardly moved. The valence-band top is the perfect cell's highest level, moved by HSE06's step from its k-point to the true top, and the gap of 1.4 eV is HSE06's by our DFT code.", "At each structure's end our DFT code searched for a lower electronic state, with the net spin free. The atoms were held in that search, so it can miss a state that is lower only once they have moved. For the states that count it found none more than 0.03 eV lower.", "With r²SCAN, VASP also relaxed the states that are stable or nearly so in a larger supercell, of 128 atoms whose images lie 16.0 Å apart, and corrected them likewise. That changed their energies by −0.11 eV at 0. In that cell they and the perfect crystal were last relaxed with four k-points in place of one, which by itself changed their energies by up to 0.01 eV. HSE06 wasn't run in that cell, and its energies at those charges are given the same changes. Any other charge takes the change of the nearest one that was repeated.", "The defect is neutral at every Fermi level, with no level found in the gap. No positive state was found to be stable in the gap. No negative state was found to be stable in the gap.", "Counting from the valence-band top, the study from r²SCAN's energies, in the same gap, has no level in the gap.", "The defect's own relaxation in HSE06 gained 0.00 eV at 0, 0.01 eV at −1 and 0.01 eV at −2."], "on DD-RSH-CAM": ["Our DFT code then relaxed the perfect cell and three of the defect's structures in DD-RSH-CAM, on the same lattice. The perfect cell's atoms hardly moved. The valence-band top is the perfect cell's highest level, moved by DD-RSH-CAM's step from its k-point to the true top, and the gap of 1.6 eV is DD-RSH-CAM's by our DFT code. DD-RSH-CAM's share of exact exchange falls from 100% at short range to 9% at long range, which is the inverse of the crystal's electronic permittivity, and is half way between at 0.4 Å.", "At each structure's end our DFT code searched for a lower electronic state, with the net spin free. The atoms were held in that search, so it can miss a state that is lower only once they have moved. For the states that count it found none more than 0.03 eV lower.", "With r²SCAN, VASP also relaxed the states that are stable or nearly so in a larger supercell, of 128 atoms whose images lie 16.0 Å apart, and corrected them likewise. That changed their energies by −0.11 eV at 0. In that cell they and the perfect crystal were last relaxed with four k-points in place of one, which by itself changed their energies by up to 0.01 eV. DD-RSH-CAM wasn't run in that cell, and its energies at those charges are given the same changes. Any other charge takes the change of the nearest one that was repeated.", "The defect is neutral at every Fermi level, with no level found in the gap. No positive state was found to be stable in the gap. No negative state was found to be stable in the gap (though the crossing (0/−1) lies only 0.43 eV inside the conduction band).", "Counting from the valence-band top, the study from r²SCAN's energies, in HSE06's gap of 1.4 eV, has no level in the gap.", "The defect's own relaxation in DD-RSH-CAM gained 0.00 eV at 0, 0.01 eV at −1 and 0.02 eV at −2."]}, "run_times": ["HSE06 single point, with a search for lower states, in our DFT code (54 atoms): 153 s on 8 vCPUs (AMD EPYC).", "HSE06 relaxation, with a search for lower states, in our DFT code (54 atoms): 97 s on 8 vCPUs (AMD EPYC).", "HSE06 band edges of the host in our DFT code (2 atoms): 4 s on 16 vCPUs (AMD EPYC).", "HSE06 relaxation, with a search for lower states, in our DFT code, 3 runs (54 atoms): 11 to 31 s each on one H200.", "DD-RSH-CAM single point, with a search for lower states, in our DFT code (54 atoms): 197 s on 8 vCPUs (AMD EPYC).", "DD-RSH-CAM relaxation, with a search for lower states, in our DFT code (54 atoms): 93 s on 8 vCPUs (AMD EPYC).", "DD-RSH-CAM band edges of the host in our DFT code (2 atoms): 6 s on 16 vCPUs (AMD EPYC).", "DD-RSH-CAM relaxation, with a search for lower states, in our DFT code, 3 runs (54 atoms): 24 to 30 s each on one H200.", "HSE06 single point of a reference in our DFT code, 2 runs (4 to 12 atoms): 18 to 23 s each on 8 vCPUs (AMD EPYC).", "r²SCAN single point, with a search for lower states, in our DFT code, 2 runs (54 atoms): 32 to 97 s each on 8 vCPUs (AMD EPYC, Intel Xeon).", "r²SCAN single point of a reference in our DFT code, 2 runs (4 to 12 atoms): 3 to 4 s each on 8 vCPUs (AMD EPYC)."]}